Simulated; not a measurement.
{"formula": "Zr2Ru12P7", "space_group": "P-6", "property": "Mössbauer parameters", "of": {"nucleus": "99Ru"}, "method": {"name": "r²SCAN", "program": "dft", "known_error": "In our tests its isomer shifts missed 11 measured ones by 0.06 mm/s on average, of a range of 1.9."}, "notes": ["The parameters are for atoms at rest. Velocities are for the γ ray of 89.4 keV. The coupling is eQVzz, for the excited level's tabulated quadrupole moment Q of +231 mb (Stone, IAEA, INDC(NDS)-0833, 2021). A site's number counts its element's sites in the structure's order.", "The isomer shift is against Ru metal, from the density at the nucleus by a straight line that is fitted to the measured shifts of 11 sites. Four of those are complex ions, which we calculated in salts of our own choice. We haven't compared this nucleus's calculated couplings with measured ones.", "Where the asymmetry is near 1, the signs and Vzz's axis say little."], "values": {"sites": {"Ru1": {"isomer_shift_mm_per_s": -0.35, "quadrupole_coupling_mm_per_s": -0.4, "Vzz_1e21_V_per_m2": -5.14, "asymmetry": 0.37, "Vzz_axis": "at right angles to c (towards a neighbouring P)"}, "Ru2": {"isomer_shift_mm_per_s": -0.28, "quadrupole_coupling_mm_per_s": -0.28, "Vzz_1e21_V_per_m2": -3.56, "asymmetry": 0.43, "Vzz_axis": "at right angles to c"}, "Ru3": {"isomer_shift_mm_per_s": -0.36, "quadrupole_coupling_mm_per_s": 0.25, "Vzz_1e21_V_per_m2": 3.2, "asymmetry": 0.74, "Vzz_axis": "at right angles to c"}, "Ru4": {"isomer_shift_mm_per_s": -0.63, "quadrupole_coupling_mm_per_s": 0.86, "Vzz_1e21_V_per_m2": 11.0, "asymmetry": 0.82, "Vzz_axis": "at right angles to c"}}, "mean_isomer_shift_mm_per_s": -0.4}, "structure": {"cell": {"a": 9.298, "c": 3.877}, "sites": [["Zr", "1a", 0, 0, 0], ["Zr", "1d", "1/3", "2/3", 0.5], ["Ru", "3j", 0.0987, 0.4045, 0], ["Ru", "3j", 0.3924, 0.2219, 0], ["Ru", "3k", 0.0575, 0.7801, 0.5], ["Ru", "3k", 0.5411, 0.1192, 0.5], ["P", "1e", "2/3", "1/3", 0], ["P", "3j", 0.0899, 0.64, 0], ["P", "3k", 0.2625, 0.0497, 0.5]], "relaxed_in": "r²SCAN", "starting_structure": "a calculated one from the Alexandria database"}, "ground_state": {"method": "r²SCAN", "program": "dft", "energy_above_hull_meV_per_atom": 0, "magnetic_order": "none"}, "notes_on_the_results": {"notes": ["By Löwdin's projections, Ru1's d orbitals hold 7.46 electrons, and dxy + dx²−y² − (dxz + dyz)/2 − dz² is +0.01, with z along the axis of Vzz; Ru2's d orbitals hold 7.43 electrons, and dxy + dx²−y² − (dxz + dyz)/2 − dz² is −0.04, with z along the axis of Vzz; Ru4's d orbitals hold 7.39 electrons, and dxy + dx²−y² − (dxz + dyz)/2 − dz² is +0.13, with z along the axis of Vzz. These counts move charge from anions to cations, so they compare only between sites with like neighbours, and to about 0.03 electron. A positive imbalance makes Vzz more positive, but uneven p orbitals, which aren't counted, often outweigh it."]}, "run_times": {"this_property": ["r²SCAN single point with electric field gradients, 2 runs (21 atoms): 20 s (351 k-points) and 38 s (784 k-points) on 16 vCPUs (AMD EPYC).", "r²SCAN single point (21 atoms, 351 k-points): 25 s on 16 vCPUs (AMD EPYC).", "Together these used 22 vCPU-minutes."]}}